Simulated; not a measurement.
{"formula": "MgV3(P2O7)2", "space_group": "P2_1/c", "property": "band gap", "method": {"name": "HSE06, without phonons or spin–orbit coupling", "program": "dft", "known_error": "In our tests on seven magnetic oxides of Ti or V, HSE06's gap was 0.9 to 2.2 eV wider than the measured one."}, "notes": ["Whether the gap is direct is judged in the zone of the magnetic cell, which is twice as large as the crystal's primitive cell and folds its bands.", "Excitations within a partly filled d shell can absorb light far below this gap.", "The remaining notes are on the crystal's structure and ground state.", "r²SCAN+U can choose the wrong magnetic order, or give one to a crystal that really has none."], "structure": {"cell": {"a": 7.234, "b": 7.388, "c": 9.718, "beta": 112.12}, "sites": [["Mg", "2a", 0, 0, 0], ["V", "2b", 0.5, 0, 0], ["V", "4e", 0.3203, 0.1373, 0.4849], ["P", "4e", 0.0806, 0.0887, 0.6986], ["P", "4e", 0.3567, 0.7046, 0.1822], ["O", "4e", 0.1328, 0.5507, 0.8283], ["O", "4e", 0.1246, 0.2355, 0.6053], ["O", "4e", 0.1538, 0.6, 0.1544], ["O", "4e", 0.2025, 0.1127, 0.8677], ["O", "4e", 0.2942, 0.6173, 0.5987], ["O", "4e", 0.471, 0.5867, 0.1134], ["O", "4e", 0.461, 0.7141, 0.3496]], "relaxed_in": "r²SCAN+U (U = 1 eV on V)", "starting_structure": "a calculated one from the Materials Project"}, "values": {"band_gap_eV": 3.61, "gap_type": "indirect, but nearly direct", "least_direct_gap_eV": 3.62, "sizes_of_the_largest_moments_within_atomic_spheres_μB": {"V": 2.23}}, "ground_state": {"method": "r²SCAN+U", "program": "dft", "energy_above_hull_meV_per_atom": 56, "band_gap_eV": 2.71, "magnetic_order": "antiferromagnetic"}, "run_times": {"this_property": ["HSE06 single point with band energies (88 atoms, 8 k-points, bands at 1 k-point, spin-polarised): 4.3 min on 32 vCPUs (Intel Xeon)."]}}